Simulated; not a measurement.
{"material": "amorphous Sc₂O₃ on GaN", "family": "amorphous insulators on GaN and silicon carbide", "design": {"channel": "GaN", "host": "Sc", "guest": null, "share": 0.3, "nitrogen": 0}, "what": "one cell of amorphous Sc₂O₃", "formula": "Sc42O63", "method": "Quenched from the melt with the learned potential PET-MAD, which also gave the vibrations, and relaxed with its cell in r²SCAN (our DFT code). The gap with vibrations is from one snapshot, so its difference from the gap at rest is noisy. A gap is at Γ. It passes over one filled level for every 20 anions, and up to as many empty ones that are spread over fewer than ten atoms. The optical permittivity is from r²SCAN in VASP.", "check_against_measurements": {"summary": "Barriers for holes were compared with 18 photoemission values from three groups, mostly of simple oxides on GaN. A change of insulator within one group's values was 0.63 eV off, against 1.03 eV for predicting no change, but among the metal oxides alone it was hardly better than predicting no change. Barriers for electrons failed the same check (1.6 eV off, no better than no change), and oxynitrides, the interface's own dipole and the other properties are unchecked.", "properties": {"barrier for holes": {"bar": "missed, with an error in a change of 0.63 eV, where 0.5 was allowed and predicting no change gives 1.03", "least_change_taken_as_resolved": "0.65 eV"}}, "failed": {"barrier for electrons": "an error in a change of 1.63 eV, against a bar of 0.50 and 1.60 for predicting no change"}}, "caveats": ["The hybrid's gaps of these glasses can miss those of real films by about 2 eV either way. Silica's is 9.9 eV against a measured 8.9 (Afanas'ev and Stesmans, 2000), and MgO's barriers on GaN are 2.3 eV for holes and 0.1 for electrons, against a measured 1.2 and 2.8 (Supardan and colleagues, 2019)."], "caution": "Some of these results are doubtful; see the notes after them.", "quench_ps": 13.8, "partly_crystallised": false, "gap_ev": {"r2scan": 4.274, "hse06": 5.353, "dielectric_dependent_pbe0": 6.018, "dielectric_dependent_pbe0_with_vibrations": 5.482}, "cations": {"Sc": {"anions_around": 5.929, "median_bond_angstrom": 2.117}}, "largest_force_left_ev_angstrom": 0.031, "structure_from_learned_potential": {"lattice_angstrom": [[11.094, 0.0, 0.0], [0.0, 11.094, 0.0], [0.0, 0.0, 11.094]], "sites_fractional": [["Sc", 0.268, 0.3674, 0.1054], ["O", 0.9222, 0.3188, 0.2355], ["Sc", 0.1965, 0.5854, 0.8393], ["Sc", 0.8893, 0.6406, 0.9569], ["Sc", 0.9099, 0.8677, 0.644], ["Sc", 0.4908, 0.0188, 0.2578], ["O", 0.2947, 0.7173, 0.2163], ["Sc", 0.4299, 0.8275, 0.7212], ["Sc", 0.5829, 0.1816, 0.9701], ["O", 0.0579, 0.5505, 0.9744], ["Sc", 0.974, 0.3465, 0.7737], ["O", 0.9898, 0.2987, 0.5912], ["O", 0.791, 0.3001, 0.759], ["O", 0.3412, 0.9127, 0.3738], ["O", 0.0943, 0.7345, 0.7727], ["O", 0.4698, 0.1179, 0.8263], ["O", 0.2275, 0.7255, 0.9708], ["Sc", 0.3737, 0.3374, 0.85], ["O", 0.2912, 0.9191, 0.6482], ["O", 0.431, 0.8716, 0.9054], ["Sc", 0.6507, 0.8307, 0.539], ["Sc", 0.14, 0.5674, 0.3744], ["O", 0.0568, 0.9752, 0.2397], ["Sc", 0.9131, 0.5674, 0.6002], ["Sc", 0.1319, 0.6564, 0.1119], ["O", 0.7063, 0.2736, 0.059], ["Sc", 0.6919, 0.668, 0.7742], ["O", 0.6622, 0.3658, 0.3296], ["O", 0.3203, 0.6819, 0.7229], ["O", 0.8314, 0.5082, 0.0596], ["O", 0.355, 0.3305, 0.2467], ["O", 0.6118, 0.8401, 0.7572], ["Sc", 0.7613, 0.3887, 0.9325], ["O", 0.9228, 0.8868, 0.8299], ["Sc", 0.0937, 0.8583, 0.9004], ["O", 0.5491, 0.8202, 0.1145], ["Sc", 0.6095, 0.063, 0.718], ["Sc", 0.9869, 0.3275, 0.4127], ["Sc", 0.2022, 0.8776, 0.2606], ["O", 0.0689, 0.9409, 0.6077], ["O", 0.9915, 0.0495, 0.0052], ["O", 0.2551, 0.1719, 0.5705], ["Sc", 0.6393, 0.3904, 0.6783], ["Sc", 0.9104, 0.7505, 0.3796], ["O", 0.4204, 0.142, 0.3899], ["Sc", 0.7545, 0.2491, 0.2283], ["O", 0.8452, 0.0831, 0.1953], ["O", 0.9389, 0.3152, 0.9474], ["Sc", 0.6505, 0.5177, 0.4184], ["O", 0.0048, 0.7228, 0.5396], ["O", 0.0701, 0.7262, 0.2832], ["O", 0.8155, 0.8455, 0.2389], ["O", 0.1664, 0.2801, 0.7937], ["Sc", 0.9898, 0.4156, 0.0928], ["Sc", 0.3743, 0.7859, 0.0638], ["O", 0.976, 0.5151, 0.4293], ["O", 0.8279, 0.5402, 0.812], ["O", 0.8245, 0.8938, 0.4761], ["Sc", 0.4065, 0.731, 0.3829], ["Sc", 0.1509, 0.0736, 0.6892], ["Sc", 0.6145, 0.875, 0.9471], ["O", 0.6347, 0.2108, 0.5978], ["O", 0.6886, 0.0424, 0.9057], ["O", 0.0698, 0.4943, 0.7033], ["Sc", 0.8688, 0.0508, 0.8587], ["Sc", 0.2697, 0.2579, 0.3804], ["O", 0.1876, 0.4032, 0.4518], ["O", 0.7578, 0.6613, 0.3789], ["O", 0.7899, 0.0277, 0.6785], ["O", 0.5985, 0.885, 0.3567], ["O", 0.8433, 0.1772, 0.4264], ["Sc", 0.8342, 0.1892, 0.6051], ["O", 0.2688, 0.657, 0.4791], ["Sc", 0.9305, 0.9235, 0.1274], ["Sc", 0.1715, 0.7731, 0.6152], ["O", 0.3284, 0.4318, 0.6999], ["Sc", 0.1828, 0.3587, 0.6275], ["O", 0.5625, 0.5549, 0.7298], ["Sc", 0.5641, 0.2549, 0.4316], ["O", 0.5201, 0.4229, 0.5219], ["O", 0.9909, 0.1434, 0.7676], ["O", 0.1378, 0.4938, 0.1974], ["Sc", 0.1097, 0.1799, 0.9349], ["O", 0.9998, 0.7769, 0.0417], ["O", 0.3081, 0.469, 0.9523], ["Sc", 0.0185, 0.1541, 0.2041], ["O", 0.1934, 0.0203, 0.8658], ["O", 0.5336, 0.629, 0.3148], ["O", 0.312, 0.2225, 0.9839], ["O", 0.1136, 0.2668, 0.0964], ["Sc", 0.4205, 0.5635, 0.6174], ["O", 0.5011, 0.7258, 0.5497], ["O", 0.7277, 0.7338, 0.9452], ["Sc", 0.3662, 0.025, 0.5204], ["O", 0.294, 0.94, 0.1144], ["O", 0.4991, 0.0728, 0.0849], ["Sc", 0.7736, 0.0111, 0.3467], ["O", 0.1058, 0.2001, 0.3494], ["O", 0.6328, 0.1236, 0.3074], ["O", 0.525, 0.9712, 0.5892], ["Sc", 0.6551, 0.7488, 0.2468], ["O", 0.7856, 0.7212, 0.6325], ["O", 0.5692, 0.3415, 0.8645], ["Sc", 0.3569, 0.0439, 0.9603], ["O", 0.7601, 0.469, 0.5653]]}, "structure_after_r2scan": {"lattice_angstrom": [[10.878, 0.269, -0.264], [0.269, 10.847, -0.516], [-0.264, -0.516, 11.192]], "sites_fractional": [["Sc", 0.287, 0.3574, 0.135], ["O", 0.9146, 0.2971, 0.2308], ["Sc", 0.2012, 0.6366, 0.7829], ["Sc", 0.8877, 0.641, 0.9913], ["Sc", 0.928, 0.8651, 0.6454], ["Sc", 0.5101, 0.9944, 0.2422], ["O", 0.2963, 0.7157, 0.1979], ["Sc", 0.4309, 0.8751, 0.7434], ["Sc", 0.5553, 0.1978, 0.9597], ["O", 0.0396, 0.5204, 0.9758], ["Sc", 0.9667, 0.4007, 0.8028], ["O", 0.9896, 0.3211, 0.607], ["O", 0.7918, 0.3161, 0.7661], ["O", 0.2812, 0.8751, 0.4122], ["O", 0.1053, 0.7876, 0.7379], ["O", 0.4664, 0.072, 0.8212], ["O", 0.2289, 0.7241, 0.9466], ["Sc", 0.3556, 0.3807, 0.8723], ["O", 0.2893, 0.9504, 0.6493], ["O", 0.4228, 0.8743, 0.9211], ["Sc", 0.6587, 0.8057, 0.5066], ["Sc", 0.1337, 0.559, 0.378], ["O", 0.0143, 0.9621, 0.2512], ["Sc", 0.9119, 0.564, 0.577], ["Sc", 0.1651, 0.6181, 0.0815], ["O", 0.677, 0.2951, 0.0627], ["Sc", 0.7047, 0.6862, 0.7774], ["O", 0.6583, 0.3453, 0.3406], ["O", 0.331, 0.7209, 0.6942], ["O", 0.8197, 0.5195, 0.088], ["O", 0.3706, 0.3201, 0.2817], ["O", 0.6144, 0.8512, 0.7831], ["Sc", 0.746, 0.3928, 0.9446], ["O", 0.9218, 0.892, 0.8322], ["Sc", 0.0926, 0.8776, 0.9077], ["O", 0.5505, 0.8234, 0.1154], ["Sc", 0.6195, 0.0606, 0.7126], ["Sc", 0.986, 0.3113, 0.414], ["Sc", 0.1731, 0.8619, 0.2598], ["O", 0.0607, 0.9626, 0.5805], ["O", 0.0033, 0.042, 0.0058], ["O", 0.2584, 0.1829, 0.573], ["Sc", 0.6357, 0.3953, 0.6782], ["Sc", 0.9082, 0.7335, 0.3668], ["O", 0.4211, 0.1092, 0.3813], ["Sc", 0.7381, 0.235, 0.2153], ["O", 0.829, 0.0713, 0.1676], ["O", 0.9263, 0.3071, 0.9593], ["Sc", 0.6336, 0.5151, 0.4211], ["O", 0.0202, 0.7124, 0.5214], ["O", 0.0733, 0.7121, 0.285], ["O", 0.811, 0.8209, 0.23], ["O", 0.1716, 0.3076, 0.8135], ["Sc", 0.9843, 0.4086, 0.1149], ["Sc", 0.3745, 0.7857, 0.0602], ["O", 0.959, 0.5048, 0.4057], ["O", 0.82, 0.545, 0.8441], ["O", 0.8243, 0.8845, 0.468], ["Sc", 0.4093, 0.7082, 0.3609], ["Sc", 0.1555, 0.0824, 0.6828], ["Sc", 0.6113, 0.9119, 0.9634], ["O", 0.6392, 0.2038, 0.597], ["O", 0.6932, 0.0719, 0.8996], ["O", 0.056, 0.5269, 0.7088], ["Sc", 0.8689, 0.0666, 0.8604], ["Sc", 0.2701, 0.2456, 0.3941], ["O", 0.1726, 0.3965, 0.4652], ["O", 0.7434, 0.6601, 0.3866], ["O", 0.8012, 0.0293, 0.6814], ["O", 0.5515, 0.8433, 0.3475], ["O", 0.8687, 0.1704, 0.4384], ["Sc", 0.8504, 0.1934, 0.6211], ["O", 0.2839, 0.6346, 0.4666], ["Sc", 0.8917, 0.9007, 0.1001], ["Sc", 0.1891, 0.8026, 0.5709], ["O", 0.311, 0.476, 0.7211], ["Sc", 0.1746, 0.3669, 0.6391], ["O", 0.5693, 0.5728, 0.7342], ["Sc", 0.5622, 0.2387, 0.4298], ["O", 0.5099, 0.4111, 0.5271], ["O", 0.9927, 0.1525, 0.7674], ["O", 0.1452, 0.4821, 0.2019], ["Sc", 0.0976, 0.1938, 0.9274], ["O", 0.0239, 0.7731, 0.0457], ["O", 0.3066, 0.4905, 0.0122], ["Sc", 0.0175, 0.1338, 0.1825], ["O", 0.197, 0.0343, 0.8704], ["O", 0.5328, 0.5946, 0.2729], ["O", 0.3649, 0.2417, 0.9912], ["O", 0.1305, 0.254, 0.0986], ["Sc", 0.4219, 0.5722, 0.6075], ["O", 0.5308, 0.6725, 0.5105], ["O", 0.7614, 0.7881, 0.9779], ["Sc", 0.3699, 0.0118, 0.5116], ["O", 0.3006, 0.951, 0.1297], ["O", 0.5262, 0.0624, 0.0765], ["Sc", 0.8278, 0.0106, 0.3456], ["O", 0.1122, 0.1859, 0.3358], ["O", 0.6512, 0.0934, 0.3155], ["O", 0.5295, 0.9456, 0.5881], ["Sc", 0.6503, 0.7157, 0.228], ["O", 0.7975, 0.7227, 0.6364], ["O", 0.5521, 0.3472, 0.8535], ["Sc", 0.3522, 0.0474, 0.98], ["O", 0.7552, 0.4701, 0.5687]]}, "notes_on_the_results": {"known_limit": "Against 12 measured cases on GaN and SiC, ten of this method's conduction edges were within about 0.8 eV, as often high as low. MgO's was about 3 eV too low, and that of an oxide of Al and Ti 1.5 eV too high. So a change in the barrier for electrons between insulators was no better than predicting none. "}, "run_times": ["r²SCAN and HSE06 on the channel's crystal in our DFT code (4 atoms): 11 s on 16 vCPUs (Intel Xeon).", "melt, quench and vibrations of the glass with PET-MAD, 6 runs (105 atoms): 959 to 2,937 s each on 4 vCPUs (AMD EPYC, Intel Xeon).", "r²SCAN relaxation of the glass in our DFT code, 6 runs (105 atoms): 75 to 466 s each on 16 vCPUs (AMD EPYC, Intel Xeon).", "levels of the glass in our DFT code, once with HSE06 and twice with dielectric-dependent PBE0, 6 runs (105 atoms): 253 to 497 s each on 16 vCPUs (AMD EPYC).", "melt and quench of the insulator on the channel with PET-MAD, 10 runs (287 atoms): 556 to 1,922 s each on 16 vCPUs (AMD EPYC, Intel Xeon).", "r²SCAN relaxation of the stack in our DFT code, 10 runs (377 atoms): 369 to 1,506 s each on 16 vCPUs (AMD EPYC, Intel Xeon)."]}